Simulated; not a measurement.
{"material": "amorphous SiO₂/largely crystalline HfO₂ with an oxide layer of 75% Mg and 25% Li", "family": "dipole layers between amorphous silica and largely crystalline hafnia", "design": {"dopant": "Mg", "codopant": "Li", "share": 25}, "added_cations_1e14_per_cm2": {"Li": 1.81, "Mg": 5.44}, "method": "Learned potentials made this structure. NEP89 quenched the two films, and PET-MAD relaxed them, and then, with every mass set to 25 u, melted the middle of the stack at 5000 K, held it at 3200 K for 4.5 ps, cooled it to 1400 K in 9 ps and then to 100 K, and relaxed it. r²SCAN at 500 eV (PAW, Γ point, dipole correction) then relaxed it for up to 12 steps, towards 0.12 eV/Å. Atoms tagged 0 stayed where the potentials put them, and those tagged 2 moved as one body. The undoped stacks' and crystalline oxides' values were calculated beforehand in the DFT code, with the same PAW files. A threshold shift is the vacuum step of a blank, which is the same stack with a layer of HfO₂, less this stack's.", "check_against_measurements": "This method missed its check: for six elements, differences between mean shifts were 0.32 V off, where 0.25 was allowed and predicting no change gives 0.44. That supports a large change's direction, and not its size. The other quantities are unchecked. No measured shift was compared for Li.", "limits": "There is no silicon channel, gate metal or fixed charge, and the layer was put at the interface by hand. The potentials have no explicit long-range electrostatics. PET-MAD's energies favour large dipoles more than r²SCAN's do, so it probably exaggerates differences between layers. The slab's free faces can set its gap. The melt's height is fixed by an assumed volume for each oxide, which the added thickness mostly repeats.", "note": "This is one small glass. Its step scatters from glass to glass by 0.6 to 1.2 V, depending on the layer, so only the mean of many is a prediction. A state's shares are as the DFT code divides it among the atoms, and another division would give other shares.", "zero_of_the_shifts": "The blank only adds HfO₂ to HfO₂, which should shift nothing, yet its vacuum step lies 0.26 ± 0.05 V from that of the stack with no layer, for an unknown cause. So the zero of these shifts is unsure by about that much, and those from the blank were mostly more negative than the measured ones.", "threshold_shift_of_all_cells_V": {"mean": -0.521, "standard_error": 0.086, "cells": 126, "mean_from_the_stack_with_no_layer": -0.262}, "r2SCAN": {"vacuum_step_hafnia_less_silica_eV": -0.737, "slab_gap_eV": 3.889, "highest_filled_state_shares": {"O": 0.96, "Si": 0.0, "Hf": 0.03, "Mg": 0.01, "Li": 0.0}, "lowest_empty_state_shares": {"O": 0.55, "Si": 0.42, "Hf": 0.0, "Mg": 0.02, "Li": 0.01}, "threshold_shift_V": -0.614, "largest_force_left_eV_per_angstrom": 0.049, "dopants": {"Li": {"effective_coordination_number": 3.31, "oxygen_bond_angstrom": 1.997, "share_of_its_oxygens_on_Si": 1.0, "share_of_its_oxygens_on_Hf": 0.0}, "Mg": {"effective_coordination_number": 4.02, "oxygen_bond_angstrom": 1.995, "share_of_its_oxygens_on_Si": 0.45, "share_of_its_oxygens_on_Hf": 0.64}}, "Si_O_Si_bridges": 38, "oxygens_on_one_Si": 19, "O_O_bonds": 0}, "structure_from_the_learned_potentials": {"cell_angstrom": [10.5, 10.5, 28.0], "elements": "O O O O Si O O Si O Si O Si O O O O O Si Si O O Si Si Si O Si O O O Si O O O Si Si O O O Si O Si O O Si O Si O O Si O O O O O Si O O O O O O Si O Si Si O O O Si O O Si O O Hf O O O O O Hf O Hf Hf O O O Hf Hf O Hf Hf O O Hf Hf O O O O O O O O O Hf O O Hf Hf O O O O O O O Hf O O O Hf Hf Hf O Hf Hf O O O Hf O O O Hf O O O Hf O Hf O Hf O Mg Mg Li Mg Mg O O O Mg O O O Li Mg O", "tags": "111010101100111010101010011111110101000001110000000000011001110011110001112212122212112122222111111122121221212212112121112111222212211221112122111111111111111", "positions_angstrom": [[3.617, 5.273, 11.811], [8.102, 7.269, 10.132], [9.468, 6.838, 12.896], [5.884, 2.443, 5.6], [0.497, 0.257, 10.849], [0.564, 1.267, 5.515], [7.732, 0.071, 13.621], [8.22, 1.629, 8.4], [8.322, 4.773, 10.898], [4.25, 5.044, 10.36], [4.979, 0.571, 7.365], [3.121, 4.092, 7.782], [9.963, 1.405, 13.784], [0.785, 9.422, 9.994], [4.127, 7.262, 13.448], [8.508, 2.124, 5.36], [9.001, 8.408, 16.941], [9.2, 8.319, 5.977], [1.371, 8.102, 9.192], [8.0, 7.351, 5.371], [2.012, 1.731, 14.561], [5.835, 0.018, 8.618], [0.031, 7.498, 13.928], [1.862, 1.843, 8.877], [3.276, 1.653, 5.731], [4.418, 7.716, 9.175], [8.461, 2.245, 9.837], [3.186, 4.939, 9.156], [10.307, 3.308, 11.507], [4.528, 5.689, 13.148], [8.006, 2.364, 12.294], [0.487, 6.862, 9.662], [7.012, 6.582, 7.648], [8.733, 3.249, 11.087], [3.934, 6.487, 6.27], [2.96, 8.102, 9.73], [9.583, 1.3, 7.597], [5.411, 6.386, 5.575], [4.66, 1.943, 6.55], [0.157, 7.94, 5.328], [6.974, 6.236, 6.047], [1.531, 7.448, 13.312], [3.133, 1.98, 9.865], [8.723, 0.967, 12.752], [1.915, 0.639, 7.785], [9.534, 1.0, 5.993], [1.792, 3.168, 7.914], [2.84, 7.321, 5.41], [8.152, 7.243, 8.608], [7.395, 0.229, 8.212], [2.162, 9.77, 5.524], [4.149, 7.168, 7.711], [7.429, 4.682, 5.728], [3.195, 5.057, 6.495], [1.643, 8.293, 5.907], [5.542, 0.995, 9.902], [5.108, 6.449, 10.014], [9.048, 9.944, 5.726], [7.467, 2.858, 7.642], [7.43, 7.903, 14.953], [4.4, 1.855, 12.22], [5.282, 1.132, 16.496], [4.41, 3.12, 7.639], [1.981, 0.748, 6.14], [4.57, 2.095, 10.648], [0.593, 1.492, 9.781], [5.488, 8.968, 9.031], [1.501, 0.717, 12.051], [7.337, 3.072, 6.034], [9.196, 7.953, 7.58], [1.437, 8.235, 7.504], [2.845, 7.955, 14.147], [8.219, 5.389, 15.291], [9.699, 0.269, 16.319], [2.264, 0.518, 22.244], [0.511, 6.917, 22.668], [3.891, 3.252, 19.066], [2.267, 9.765, 20.66], [4.733, 1.369, 15.024], [5.764, 9.772, 20.657], [9.263, 0.52, 22.242], [5.764, 7.245, 20.857], [9.296, 9.677, 18.502], [5.764, 0.522, 22.241], [5.838, 2.544, 17.069], [2.686, 9.574, 14.171], [5.764, 1.995, 20.851], [8.149, 9.705, 15.358], [7.515, 8.359, 21.14], [7.514, 4.477, 22.614], [5.764, 5.772, 22.245], [0.515, 3.105, 21.142], [4.015, 4.476, 22.617], [7.732, 3.294, 19.04], [5.743, 3.979, 18.398], [9.398, 2.18, 18.253], [4.328, 0.396, 17.684], [2.058, 6.404, 18.193], [9.342, 3.096, 16.578], [0.406, 0.721, 18.685], [0.514, 4.475, 22.614], [9.264, 7.24, 20.848], [0.474, 3.406, 19.038], [7.517, 6.919, 22.667], [7.545, 8.6, 19.055], [7.515, 3.109, 21.14], [2.264, 7.238, 20.854], [1.692, 9.683, 16.706], [4.013, 8.357, 21.144], [10.143, 4.704, 15.767], [7.514, 9.727, 22.615], [0.512, 9.724, 22.611], [3.903, 8.608, 18.897], [2.264, 1.988, 20.853], [4.273, 5.177, 17.539], [6.494, 10.426, 16.509], [4.012, 6.918, 22.672], [2.077, 10.137, 18.549], [9.265, 1.991, 20.853], [4.132, 4.563, 14.242], [9.606, 5.9, 17.509], [7.768, 6.768, 16.689], [4.013, 3.108, 21.142], [3.815, 7.077, 17.377], [5.122, 3.658, 10.394], [2.256, 4.426, 18.468], [2.264, 5.768, 22.246], [5.763, 4.523, 20.659], [4.013, 1.668, 22.668], [4.015, 9.726, 22.617], [0.867, 2.526, 12.956], [7.513, 1.669, 22.666], [9.262, 9.768, 20.657], [0.786, 4.127, 14.14], [5.805, 9.455, 18.36], [9.265, 4.518, 20.656], [0.514, 1.666, 22.672], [0.63, 8.636, 18.94], [0.868, 0.056, 15.11], [0.158, 6.743, 15.357], [9.264, 5.771, 22.24], [10.155, 9.083, 14.296], [0.515, 8.354, 21.139], [2.266, 4.517, 20.661], [9.707, 6.268, 10.996], [8.676, 5.073, 18.931], [6.81, 5.858, 10.981], [0.492, 7.335, 17.273], [7.667, 6.386, 13.681], [6.953, 5.592, 18.098], [2.932, 7.413, 15.686], [5.742, 7.84, 17.191], [3.552, 0.732, 13.591], [6.103, 5.714, 12.774], [1.549, 4.152, 16.649], [9.479, 0.214, 11.502], [5.24, 2.879, 13.776], [2.589, 3.75, 15.081], [8.082, 0.695, 18.524]]}, "structure_after_r2SCAN": {"cell_angstrom": [10.5, 10.5, 28.0], "elements": "O O O O Si O O Si O Si O Si O O O O O Si Si O O Si Si Si O Si O O O Si O O O Si Si O O O Si O Si O O Si O Si O O Si O O O O O Si O O O O O O Si O Si Si O O O Si O O Si O O Hf O O O O O Hf O Hf Hf O O O Hf Hf O Hf Hf O O Hf Hf O O O O O O O O O Hf O O Hf Hf O O O O O O O Hf O O O Hf Hf Hf O Hf Hf O O O Hf O O O Hf O O O Hf O Hf O Hf O Mg Mg Li Mg Mg O O O Mg O O O Li Mg O", "tags": "111010101100111010101010011111110101000001110000000000011001110011110001112212122212112122222111111122121221212212112121112111222212211221112122111111111111111", "positions_angstrom": [[3.74, 5.216, 11.818], [8.164, 7.187, 10.13], [9.694, 6.722, 12.852], [5.884, 2.443, 5.6], [0.545, 0.183, 10.82], [0.564, 1.267, 5.515], [7.91, -0.022, 13.644], [8.22, 1.629, 8.4], [8.459, 4.703, 10.934], [4.308, 5.028, 10.339], [4.979, 0.571, 7.365], [3.121, 4.092, 7.782], [10.148, 1.334, 13.751], [0.774, 9.36, 9.94], [4.378, 7.155, 13.433], [8.508, 2.124, 5.36], [9.255, 8.256, 16.89], [9.2, 8.319, 5.977], [1.414, 8.06, 9.174], [8.0, 7.351, 5.371], [2.222, 1.586, 14.509], [5.835, 0.018, 8.618], [0.269, 7.363, 13.875], [1.862, 1.843, 8.877], [3.276, 1.653, 5.731], [4.447, 7.708, 9.172], [8.482, 2.214, 9.847], [3.212, 4.929, 9.163], [10.404, 3.174, 11.542], [4.732, 5.576, 13.119], [8.108, 2.291, 12.335], [0.583, 6.78, 9.616], [7.012, 6.582, 7.648], [8.832, 3.169, 11.121], [3.934, 6.487, 6.27], [2.996, 8.113, 9.73], [9.583, 1.3, 7.597], [5.411, 6.386, 5.575], [4.66, 1.943, 6.55], [0.157, 7.94, 5.328], [6.974, 6.236, 6.047], [1.774, 7.315, 13.27], [3.138, 2.004, 9.86], [8.868, 0.907, 12.778], [1.915, 0.639, 7.785], [9.534, 1.0, 5.993], [1.792, 3.168, 7.914], [2.84, 7.321, 5.41], [8.152, 7.243, 8.608], [7.395, 0.229, 8.212], [2.162, 9.77, 5.524], [4.149, 7.168, 7.711], [7.429, 4.682, 5.728], [3.195, 5.057, 6.495], [1.643, 8.293, 5.907], [5.538, 0.978, 9.9], [5.149, 6.438, 9.991], [9.048, 9.944, 5.726], [7.467, 2.858, 7.642], [7.678, 7.736, 14.901], [4.423, 1.856, 12.198], [5.55, 0.97, 16.44], [4.41, 3.12, 7.639], [1.981, 0.748, 6.14], [4.585, 2.098, 10.625], [0.613, 1.444, 9.778], [5.517, 8.958, 9.012], [1.602, 0.578, 11.99], [7.337, 3.072, 6.034], [9.196, 7.953, 7.58], [1.437, 8.235, 7.504], [3.077, 7.823, 14.119], [8.493, 5.214, 15.225], [9.944, 0.126, 16.275], [2.558, 0.37, 22.196], [0.806, 6.768, 22.62], [4.186, 3.098, 19.018], [2.562, 9.616, 20.612], [4.987, 1.231, 14.972], [6.059, 9.624, 20.608], [9.557, 0.371, 22.194], [6.059, 7.097, 20.809], [9.574, 9.513, 18.459], [6.058, 0.374, 22.193], [6.112, 2.378, 17.013], [2.91, 9.438, 14.131], [6.058, 1.847, 20.803], [8.399, 9.534, 15.315], [7.809, 8.21, 21.092], [7.809, 4.328, 22.565], [6.058, 5.623, 22.197], [0.81, 2.956, 21.094], [4.31, 4.327, 22.569], [8.019, 3.137, 18.991], [6.036, 3.81, 18.347], [9.692, 2.019, 18.214], [4.588, 0.231, 17.612], [2.342, 6.256, 18.154], [9.64, 2.952, 16.548], [0.703, 0.564, 18.634], [0.808, 4.326, 22.566], [9.559, 7.092, 20.8], [0.76, 3.26, 18.992], [7.812, 6.77, 22.619], [7.825, 8.441, 19.007], [7.809, 2.96, 21.092], [2.558, 7.089, 20.806], [1.918, 9.534, 16.656], [4.307, 8.208, 21.096], [10.419, 4.555, 15.726], [7.809, 9.578, 22.567], [0.807, 9.576, 22.563], [4.188, 8.445, 18.843], [2.558, 1.839, 20.805], [4.561, 5.033, 17.512], [6.752, 10.266, 16.461], [4.306, 6.769, 22.624], [2.355, 9.966, 18.499], [9.56, 1.842, 20.805], [4.376, 4.434, 14.206], [9.9, 5.751, 17.448], [8.049, 6.6, 16.624], [4.308, 2.96, 21.094], [4.092, 6.918, 17.324], [5.172, 3.635, 10.334], [2.554, 4.282, 18.423], [2.558, 5.62, 22.198], [6.058, 4.375, 20.61], [4.308, 1.519, 22.62], [4.31, 9.577, 22.569], [1.085, 2.407, 12.903], [7.807, 1.521, 22.618], [9.556, 9.62, 20.609], [1.06, 3.998, 14.09], [6.09, 9.282, 18.301], [9.559, 4.369, 20.608], [0.808, 1.517, 22.624], [0.912, 8.473, 18.891], [1.088, -0.083, 15.072], [0.393, 6.607, 15.301], [9.558, 5.622, 22.192], [10.384, 8.948, 14.242], [0.809, 8.205, 21.091], [2.561, 4.368, 20.613], [9.828, 6.192, 10.956], [8.976, 4.906, 18.869], [6.933, 5.772, 10.929], [0.789, 7.191, 17.215], [7.899, 6.207, 13.625], [7.245, 5.416, 18.023], [3.16, 7.275, 15.655], [6.022, 7.67, 17.142], [3.77, 0.604, 13.582], [6.294, 5.581, 12.709], [1.84, 4.001, 16.608], [9.545, 0.149, 11.492], [5.468, 2.753, 13.726], [2.844, 3.578, 15.033], [8.374, 0.534, 18.481]]}, "run_times": ["melt and quench of 2 cells with the learned potential PET-MAD, 64 runs (159 atoms): 2,486 to 4,878 s each on 4 vCPUs (AMD EPYC, Intel Xeon).", "r²SCAN relaxation, 127 runs (159 atoms): 87 to 1,360 s each on 16 vCPUs (AMD EPYC, Intel Xeon).", "HSE06 single point, 4 runs (159 atoms): 569 to 758 s each on 16 vCPUs (Intel Xeon)."]}